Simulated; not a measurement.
{"fragment": "IrCp", "formula": "IrC5H5", "abbreviations": {"Cp": "cyclopentadienyl, C5H5"}, "face": "IrSi(011)", "about": "Part of a network of reactions for the thermal atomic layer deposition of IrSi on itself. The slab was cut from the crystal at rev-vdW-DF2's lattice (a = 5.556, b = 3.295, c = 6.265 Å), and is 7.4 Å thick, with its lowest 50% of atoms held and Si outermost. In rev-vdW-DF2 it had the lowest surface energy, by only 1 to 3%, of 38 endings of 9 low-index faces that aren't polar, each in its smallest cell, at chemical potentials midway between those of the film's equilibria with its two neighbouring solids. In rev-vdW-DF2's tests of this slab with Cl, CO and an adatom, a finer k-mesh than the energies' moved an energy of adsorption by up to 0.03 eV (1.6%), and more held layers by 0.07 eV (4.1%), where the percentages are of those energies' mean size.", "method": "Plane-wave PAW DFT. rev-vdW-DF2 made the structures and vibrations, from starts that learned potentials proposed, and r²SCAN+rVV10, optB88-vdW and RPBE are single points on those structures. optB88-vdW is close kin to rev-vdW-DF2, so their agreement shows little, and RPBE has no dispersion, so it binds large fragments too weakly. A star marks what is adsorbed. Each fragment is alone in its cell on a clean face, where a film that grows is crowded and rough. Energies are electronic, with no zero-point energy unless they say so. The slab is Ir48Si48, with its lowest 48 atoms held, in a cell of 1.57 nm² by 25 Å, with a dipole correction. Its k-mesh is 2×2 shifted for structures and 2×2 shifted for energies, which are extrapolated from a Gaussian smearing of 0.2 eV. Each energy had a search for lower electronic states. rev-vdW-DF2's also tested for a magnet, and the other methods have spin only where it found one. Free molecules and solids were relaxed in rev-vdW-DF2 too, in cells and meshes of their own, and each method has one cutoff for them and the slab. Atoms count as bonded within 1.22 times the sum of their covalent radii plus 0.1 Å, and hollows of different stacking aren't told apart. Wavenumbers are with the slab held still, so by the reduced mass the stretch of a bond to one of its atoms is too low, by up to about half where that atom is much the lighter.", "search": "The learned potential PET-MAD relaxed 64 starts, which were made by docking it at random sites. It then tried 32 changes to the lowest. Another learned potential relaxed 96 more starts. DFT relaxed 4 of the proposed structures.", "known_errors": ["Against 9 binding energies of H, O and small molecules on Ru, Rh and Ir, derived from measurements, the mean absolute error was 0.33 eV (29% of the mean size) in rev-vdW-DF2, 0.49 (43%) in r²SCAN+rVV10, 0.33 (29%) in optB88-vdW and 0.29 (25%) in RPBE. In rev-vdW-DF2, all of them were too strong. RPBE's error is mostly that of NH₃ and two alkanes, which it binds too weakly or not at all. In rev-vdW-DF2, 7 differences between them of over 0.2 eV (0.61 on average) were 25% off, and 100% had the right sign. So rev-vdW-DF2 missed our pass mark (0.2 eV and 25%, with differences under 50% off and 85% right in sign). Trends between faces are barely tested. No measured case had a halogen, a precursor or a large ligand, or was on Mo or a compound.", "In all 26 whole reactions that were checked against tabulated enthalpies (of metal halides, carbonyls and RuO₄), all four methods put the way from the gaseous precursor to the film too far uphill, by a mean 1.6 to 1.9 eV a molecule (47% to 57% of the mean size). Their spread doesn't show this error, and how it's shared among the steps is unknown.", "A random 75 early fragments were searched again, about three times as hard and from another seed. In rev-vdW-DF2 that found a state over 0.1 eV lower (3% of a mean formation energy) in 6 of them, by at most 0.8 eV. The larger ones among them had had about 50 to 65 starts on PET-MAD, where later ones have 112."], "first_starts_that_became_something_else_on_PET-MAD": {"Ir(cyclo[CCHCHCHCH])* + H*": 1}, "formation_energy_eV": {"reaction": "Ir(solid) + 5 CH4(g) → Ir(Cp)* + 7.5 H2(g)", "rev-vdW-DF2": 4.77, "r²SCAN+rVV10": 5.08, "optB88-vdW": 4.86, "RPBE": 5.71, "range": "0.94 eV, 18% of their mean size (0.31 eV without RPBE)", "signs": "agree"}, "in_rev-vdW-DF2": {"bonded": "Ir to 2 Ir and 2 Si", "bonds_to_the_slab_Å": {"Ir1–Si(s)": [2.34, 2.35], "Ir1–Ir(s)": [2.79, 2.8]}, "own_bonds_Å": {"Ir1–C2": 2.22, "Ir1–C4": 2.21, "C2–C4": 1.44, "Ir1–C6": 2.22, "C4–C6": 1.44, "Ir1–C8": 2.26, "C6–C8": 1.44, "Ir1–C10": 2.24, "C2–C10": 1.44, "C8–C10": 1.43}, "bader_charge_e": -0.43, "bader_charges_e": {"Ir1": -0.41, "C2": -0.09, "C4": -0.09, "C6": -0.08, "C8": -0.08, "C10": -0.08}, "work_function_eV": {"clean": 4.95, "with_it": 4.25}, "d_band_centre_of_the_bonded_atoms_when_clean_eV": -2.11, "largest_move_of_a_slab_atom_Å": 0.2, "wavenumbers_cm-1": "35 44 57 104 127 138 317 328 341 561 561 803 803 809 815 821 878 886 983 985 1038 1041 1091 1241 1322 1326 1393 1394 3141 3142 3153 3153 3162", "poses_and_their_eV_above_it_on_the_structures_mesh": [["Ir to 2 Ir and 2 Si", 0.0], ["Ir to 4 Ir and 2 Si", 0.06]], "structure_Å": "Ir1 0.00 0.00 1.55; C2 1.04 0.32 3.49; H3 2.10 0.52 3.56; C4 -0.01 1.30 3.34; H5 0.12 2.37 3.29; C6 -1.26 0.59 3.27; H7 -2.24 1.04 3.16; C8 -0.99 -0.81 3.41; H9 -1.73 -1.61 3.41; C10 0.43 -0.98 3.51; H11 0.96 -1.93 3.60; Ir(s) -0.85 0.79 -0.99; Ir(s) 1.14 -1.17 -0.72; Si(s) -1.16 -1.44 0.10; Si(s) 1.39 1.18 0.08"}, "run_times": ["a search for a fragment's poses with the learned potential PET-MAD (107 atoms): 253 s on 16 vCPUs (AMD EPYC).", "relaxations with a learned potential, and not DFT (107 atoms): 13 s on one shared H100.", "rev-vdW-DF2 relaxation of a slab, 5 runs (96 to 107 atoms): 55 to 1,195 s each on 16 vCPUs (AMD EPYC, Intel Xeon).", "rev-vdW-DF2 single point on a slab, with a search for lower electronic states, 3 runs (96 to 107 atoms): 29 to 366 s each on 16 vCPUs (AMD EPYC, Intel Xeon).", "r²SCAN+rVV10 single point on a slab, with a search for lower electronic states, 2 runs (96 to 107 atoms): 116 to 127 s each on 16 vCPUs (AMD EPYC).", "optB88-vdW single point on a slab, with a search for lower electronic states, 2 runs (96 to 107 atoms): 31 to 78 s each on 16 vCPUs (AMD EPYC, Intel Xeon).", "RPBE single point on a slab, with a search for lower electronic states, 2 runs (96 to 107 atoms): 21 to 31 s each on 16 vCPUs (AMD EPYC).", "rev-vdW-DF2 force constants of an adsorbate by finite differences in the DFT code, 2 runs (107 atoms): 582 to 767 s each on 16 vCPUs (AMD EPYC)."]}